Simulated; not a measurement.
{"formula": "GaGe2Sb", "space_group": "I-42d", "property": "band gap", "method": {"name": "HSE06, without phonons or spin–orbit coupling, but for the values that name the coupling", "program": "dft", "known_error": "In our tests on 27 semiconductors to which it gave under 1 eV, HSE06 missed the measured gap by 0.2 eV on average."}, "notes": ["The change that spin–orbit coupling makes to the gap is from HSE06 made self-consistent with it.", "In our tests on 16 gaps under 4 eV, HSE06 with the coupling was 0.2 eV narrower than measured on average, and it can be 1 eV narrower in an ionic crystal."], "caution": "Some of these results are doubtful; see the notes after them.", "structure": {"cell": {"a": 5.894, "c": 11.834}, "sites": [["Ga", "4a", 0, 0, 0], ["Ge", "8d", 0.2203, 0.25, 0.125], ["Sb", "4b", 0, 0, 0.5]], "relaxed_in": "r²SCAN+rVV10", "starting_structure": "a calculated one from the Alexandria database"}, "values": {"band_gap_eV": 0.41, "gap_type": "direct", "valence_top_at": "Γ", "conduction_bottom_at": "Γ", "least_direct_gap_eV": 0.41, "band_gap_with_spin_orbit_eV": 0.27, "least_direct_gap_with_spin_orbit_eV": 0.27}, "ground_state": {"method": "r²SCAN+rVV10", "program": "dft", "energy_above_hull_meV_per_atom": 111, "band_gap_eV": 0.06, "band_gap_with_spin_orbit_eV": 0.0, "magnetic_order": "none"}, "notes_on_the_results": {"notes": ["In so narrow a gap the coupling may have inverted the bands, which this calculation doesn't check."]}, "run_times": {"this_property": ["HSE06 single point with band energies, 2 runs (8 atoms, 75 k-points): 41 s (bands at 5 k-points) and 1.8 min (bands at 3 k-points) on 16 vCPUs.", "HSE06+SOC single point (8 atoms, 75 k-points): 2.1 min on 16 vCPUs (AMD EPYC).", "HSE06+SOC single point with band energies, 2 runs (8 atoms, 75 k-points, bands at 3 k-points): 2.8 to 2.9 min each on 32 vCPUs (AMD EPYC).", "Together these used 4.3 vCPU-hours."]}}